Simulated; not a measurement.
{"formula": "PbUO2(SeO3)2", "space_group": "Pmc2_1", "property": "point defect", "of": {"defect": "interstitial O"}, "method": {"name": "HSE06 supercell at one k-point, with the atoms held where r²SCAN left them after a search in PBEsol, and corrected for its size", "program": "VASP 6.6.1, with our DFT code for the band gap and the permittivities, and pydefect 0.10.1 for the correction"}, "notes": ["Charges from 0 to −2 were calculated, in a supercell of 96 atoms whose images lie 11.8 Å apart. There, at one mean-value k-point, away from Γ, VASP relaxed nine defect structures with PBEsol, and then, with r²SCAN, the best at each charge that the defect held. A relaxation stops, often at its first step in the second functional, once it is predicted to gain under 4 meV more in the first or 8 meV in the second, and that gain is counted. One that runs out of steps may have up to 50 meV left. The size correction (after Kumagai and Oba) uses a static permittivity of 8.1 to 18.6 by axis.", "Only its likeliest places were calculated, so a lower one may have been missed. Only the nearest neighbours are listed, so longer bonds may be left out.", "In such a compound of Pb, HSE06's gap may be too wide as well as too narrow, and the levels' depths err with it.", "The remaining notes are on the crystal's structure and ground state.", "Where empty 5f levels set the gap, that in r²SCAN can be far narrower than a hybrid functional's, and we haven't tested it against measurement.", "With spin–orbit coupling a gap in r²SCAN is usually too narrow, so it needn't be nearer the real one than the gap without."], "caution": "Some of these results are doubtful; see the notes after them.", "structure": {"cell": {"a": 11.955, "b": 5.922, "c": 11.464}, "sites": [["Pb", "2a", 0, 0.0082, 0], ["Pb", "2b", 0.5, 0.4377, 0.2003], ["U", "4c", 0.2481, 0.5039, 0.4454], ["Se", "2a", 0, 0.3531, 0.2516], ["Se", "2b", 0.5, 0.1043, 0.9326], ["Se", "4c", 0.2677, 0.1391, 0.669], ["O", "2a", 0, 0.0893, 0.1995], ["O", "2b", 0.5, 0.1993, 0.7948], ["O", "4c", 0.1073, 0.3318, 0.3503], ["O", "4c", 0.1529, 0.3249, 0.0313], ["O", "4c", 0.1652, 0.1975, 0.5692], ["O", "4c", 0.2197, 0.2508, 0.7951], ["O", "4c", 0.3463, 0.3406, 0.3589], ["O", "4c", 0.3518, 0.3509, 0.6135], ["O", "4c", 0.3902, 0.245, 0.9969]], "relaxed_in": "r²SCAN", "starting_structure": "a measured one from the Crystallography Open Database"}, "values": {"host_band_gap_eV": 3.55, "stable_charges": null, "transition_levels": [{"charges": "0/-2", "above_valence_band_eV": null, "below_conduction_band_eV": null}]}, "ground_state": {"method": "r²SCAN", "program": "our DFT code", "energy_above_hull_meV_per_atom": 0, "magnetic_order": "none"}, "notes_on_the_results": {"notes": ["VASP then ran HSE06 on three of the defect's structures and on the perfect cell, with the atoms held. Those are the states that were stable in r²SCAN or might become so, and the hybrid hasn't tested any other charge. The valence-band top is the perfect cell's highest level, moved by r²SCAN's step from its k-point to the true top, and the gap of 3.5 eV is HSE06's by our DFT code. These values leave out spin–orbit coupling, which narrows the ground state's gap by 0.19 eV.", "The study in r²SCAN has these doubts. At a charge of −2, but for the move of the conduction-band bottom to HSE06's, electrons are bound hardly more deeply than in the perfect crystal, if at all, and may lie on the host. So that charge isn't counted. Whether a charge more negative than 0 is stable isn't known, since that turns on an energy that this method can't give. The hybrid ran only on its structures, so a level beside a charge of −2 isn't settled here either.", "As the Fermi level rises through the gap, the defect's charge seems to go from 0 to −2. (0/−2) isn't settled, and came out 2.58 eV above the valence-band top and 0.97 eV below the conduction-band bottom. It takes more than one electron at once (negative U), and there the charge −1 lies 0.76 eV higher. No positive state was found to be stable in the gap.", "Counting from the valence-band top, the study from r²SCAN's energies, in the same gap, has (0/−2) at 2.27 eV. Not all of that study's levels are settled.", "At a charge of −2, it has 1 Se at 1.66 Å, and 2 O atoms have moved 0.9 to 1.0 Å off their sites. At a charge of 0, it has 1 Se at 1.61 Å.", "At a charge of −2, HSE06 leaves a force of 0.7 eV/Å, net of any in the perfect cell, on an atom, so that state might gain up to some tenths of an eV by relaxing.", "Much of the conduction-band bottom lies on U, whose 5f levels r²SCAN misplaces, so the defect's levels are less sure than usual. No run was made at a positive charge, since the search stops where PBEsol shows no level of the defect's own for more holes, so such a state isn't ruled out. Not every starting structure settled in the search for a distortion that traps a hole at a charge of −2, so a lower state at a charge of −1 may have been missed.", "The remaining notes are on the crystal's structure and ground state.", "The ground state's band edges weren't searched for again with spin–orbit coupling, so its gap with that may be too wide."], "on_the_method": {"known_error": "This sort of defect wasn't checked systematically, but donors' levels deeper than 0.1 eV were 0.3 eV from measured ones on average, and anion vacancies' 0.5 eV."}}, "run_times": {"this_property": ["Our DFT code, r²SCAN single point (48 atoms, 12 k-points): 48 s on 4 vCPUs (AMD EPYC).", "Our DFT code, HSE06 single point (48 atoms, 8 k-points): 4.3 min on 32 vCPUs (AMD EPYC).", "Our DFT code, r²SCAN single point with band energies (48 atoms, 45 k-points, bands at 4 k-points): 28 s on 16 vCPUs (AMD EPYC).", "Our DFT code, r²SCAN DFPT Γ-point phonons, permittivity and Born charges with their ground state (48 atoms, 24 k-points, 96-point k-mesh for the field's response in a reduced basis): 5.6 h on 16 vCPUs (AMD EPYC).", "pydefect, finite-size charge corrections, 17 runs: 2 to 5 s each on 4 vCPUs, summing to 54 s.", "Its runs, timed or not, include those on the perfect crystal, and the semilocal search for the defect's structures."]}}